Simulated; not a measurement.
{"material": "amorphous Al₇₆Hf₁₃Zr₁₁ oxynitride with 37% N", "nominal_atomic_percent": {"Al": 32.11, "Hf": 5.49, "N": 21.37, "O": 36.39, "Zr": 4.65}, "how_its_cells_were_made": "The learned potential PET-MAD-S 1.6 cooled 6 melts of about 102 atoms (starting temperature 3400 to 3800 K) at 76 to 83 K/ps, with its pressure corrected to DFT's, to 45% of their starting temperature, and then to 300 K in a few ps. VASP, in r²SCAN+rVV10 without spin, then relaxed each glass's atoms and volume at 0 K. Springs kept the hot anions from pairing. So fast a quench leaves more disorder than a real glass has, and the composition may really crystallise or unmix.", "cells": 6, "density": {"method": "The volume that VASP's r²SCAN+rVV10 gave after the learned potential's quench.", "known_error": "It was 4% from the measured density (root mean square) in 45 oxide glasses and dense films.", "g_per_cm3": 4.48}, "thermal_conductivity": {"method": "Calculated by the harmonic theory of Allen and Feldman, in r²SCAN+rVV10 without spin, by our plane-wave PAW DFT code. That relaxed each cell's atoms again at its volume, to 0.003 eV/Å, and found its force constants by perturbation theory, at 500 eV and Γ. They were interpolated to 4×4×4 wavevectors, with the long-ranged forces of the Born charges. A mode's diffusivity sums its couplings to the others by the heat flux, and we gave that sum's delta function a Gaussian's standard deviation of 1.4 to 1.5 meV, which is four spacings of the lower half of the modes. The modes have Bose–Einstein statistics, and the structure is frozen at every temperature. Anharmonicity, the long free paths of sound waves, any electrons' heat and a film's interfaces are left out.", "known_error": "It usually reads low, and it failed its check on films. For about 55 bulk oxide glasses at room temperature, it gave a median 0.8 of the measured value, and 0.65 to 1.1 for eight in ten. About a quarter of those were measured as diffusivities, which we multiplied by our own heat capacities. For 19 oxide and nitride films the median was 0.8 too, but that range was 0.5 to 1.6, and it predicted the changes between one laboratory's films no better than assuming none. In–Zn and In–Ga–Zn oxides read 0.45 to 0.75, and no oxide of Hf or Zr could be checked. Other temperatures are nearly unchecked, and the cold values can be much lower still, as Si₃N₄'s was at 100 K.", "numerical_tests": "In tests on three to fourteen oxide cells each, other k-points, a higher cutoff or HSE06 moved the value at 300 K by under 2%. Twice the atoms moved Al₂O₃'s by 2%, and SiO₂'s by −1 ± 8%. VASP's force constants, with our own sum, agreed within 3% in two cells.", "at_300_k_w_per_m_k": 1.06, "its_standard_error_over_the_cells": 0.03, "by_cell_at_300_k_w_per_m_k": {"1": 1.09, "2": 1.09, "3": 0.964, "4": 1.14, "5": 1.09, "6": 0.997}, "thermal_diffusivity_at_300_k_mm2_per_s": 0.449, "by_temperature_w_per_m_k": {"100 K": 0.41, "150 K": 0.641, "200 K": 0.822, "250 K": 0.959, "300 K": 1.06, "400 K": 1.19, "500 K": 1.27, "600 K": 1.32}}, "minimum_thermal_conductivity": {"method": "Cahill and Pohl's formula, for comparison, with the speeds of sound from Voigt's averages of VASP's r²SCAN+rVV10 elastic constants. For those a learned potential proposed how the ions follow a strain.", "known_error": "For about 75 oxides and nitrides, the value at 300 K was a median 1.0 times the measured one, and 0.7 to 1.6 for eight in ten. Such cells' Young's moduli average about a fifth under the measured ones, so the speeds are probably a tenth low.", "longitudinal_and_transverse_speeds_km_per_s": [7.1, 3.87], "at_300_k_w_per_m_k": 1.3, "at_high_temperature_w_per_m_k": 1.6}, "thermodynamics": {"method": "Our harmonic sums over the same r²SCAN+rVV10 modes of our DFT code, at constant volume.", "known_error": "They weren't checked against measurements. They leave out anharmonicity, expansion, the glass transition and the configurational entropy.", "heat_capacity_j_per_g_k": {"100 K": 0.165, "150 K": 0.279, "200 K": 0.38, "250 K": 0.462, "300 K": 0.527, "400 K": 0.615, "500 K": 0.668, "600 K": 0.701}, "vibrational_entropy_at_300_k_j_per_k_and_mole_of_atoms": 14.5, "zero_point_energy_mev_per_atom": 86.0}, "vibrations": {"method": "Our sums over the same harmonic r²SCAN+rVV10 modes and Allen–Feldman diffusivities of our DFT code, with the cells pooled. A participation ratio is 1 where all atoms share a mode's energy equally.", "known_error": "They weren't checked against measurements. In four cells of various glasses, VASP's wavenumbers agreed within about 5 cm⁻¹ (root mean square). So small a cell describes the lowest band poorly, and overstates a localised mode's participation ratio.", "columns": ["per cent of the modes", "their mean diffusivity in mm²/s", "per cent of the conductivity at 300 K", "their mean participation ratio at Γ", "per cent of the infrared intensity at Γ, by the Born charges of every cell"], "by_wavenumber_per_cm": {"0 to 100": [4.0, 0.811, 10.6, 0.11, 0.5], "100 to 200": [12.0, 0.51, 19.4, 0.3, 2.4], "200 to 300": [14.5, 0.52, 22.4, 0.44, 5.2], "300 to 400": [13.7, 0.475, 17.4, 0.45, 8.4], "400 to 500": [12.7, 0.409, 12.0, 0.41, 14.4], "500 to 600": [12.1, 0.331, 7.8, 0.38, 19.8], "600 to 700": [11.2, 0.281, 5.0, 0.32, 23.0], "700 to 800": [9.6, 0.262, 3.2, 0.26, 16.1], "800 to 900": [7.7, 0.259, 2.0, 0.19, 7.6], "900 to 1000": [2.4, 0.178, 0.3, 0.1, 2.4], "1000 to 1100": [0.2, 0.029, 0.0, 0.02, 0.2]}}, "dielectric_response": {"method": "Perturbation theory in r²SCAN+rVV10 by our DFT code, on a shifted 2×2×2 mesh, with the ions' part from the harmonic modes at Γ. One soft mode can dominate that part in a cell, so these are medians over every cell.", "known_error": "These weren't themselves checked against measurements. In 356 oxide cells both constants were a median 2% above those of a method in VASP, whose static constant erred by about 25% against measured oxides. That one was 1.6 to 1.8 times too high for five of nine films with much La or Zr, and only 0.4 to 0.6 of the four highest measured constants, those of Nb₂O₅, SrTa₂O₆, LaLuO₃ and a bismuth borate.", "electronic_dielectric_constant": 3.99, "static_dielectric_constant": 12.6, "mean_born_charges_e": {"Al": 2.76, "Hf": 4.53, "N": -2.57, "O": -2.17, "Zr": 4.38}}, "run_times": ["r²SCAN+rVV10 relaxation, perturbation theory with a field and Allen–Feldman sums in our DFT code, 6 runs (97 to 104 atoms): 454 to 567 s each on 16 vCPUs (AMD EPYC)."]}